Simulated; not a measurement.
{"formula": "PtSi", "space_group": "Pnma", "property": "core-level shift in X-ray photoemission", "of": {"line": "Si 2p", "reference": "silicon, in space group 227"}, "method": {"name": "r²SCAN without spin–orbit coupling, with a core electron lifted to the Fermi level on one atom in a supercell of 32 atoms, and the valence electrons relaxed (ΔSCF). Our own script subtracts the reference crystal's result", "program": "VASP 6.6.1, with our DFT code and pydefect 0.10.1 for a charged supercell's images", "known_error": "In our tests on 43 lines of metals it missed the measured shifts by 0.3 eV on average, and Pd's and Pt's in intermetallics were about 0.6 too high."}, "notes": ["The reference is counted from its valence band's top, so the shift is higher than it would be from its Fermi level, by up to its gap. The reference's hole is corrected for its periodic images, and that is subtracted with it.", "A positive shift is a higher binding energy than the reference's. The initial-state part is from the level's depth in the ground state, and the screening part is positive where the hole is screened less well than in the reference. Satellites, vibrations and surfaces are left out.", "The level's depth is from the crystal's own cell, and the screening part from two runs of the supercell with the same settings, with the hole and without. There the hole's atom is a species of its own, and the others may have softer PAW files.", "The reference was calculated at its measured structure."], "structure": {"cell": {"a": 5.616, "b": 3.61, "c": 5.95}, "sites": [["Pt", "4c", 0.0069, 0.25, 0.1938], ["Si", "4c", 0.3223, 0.25, 0.9176]], "relaxed_in": "r²SCAN", "starting_structure": "a measured one from the Crystallography Open Database"}, "values": {"binding_energy_from_the_fermi_level_eV": 100.26, "binding_energy_shift_eV": 1.47, "initial_state_part_eV": 1.88, "screening_part_eV": -0.41, "counted_from": "the Fermi level", "reference_counted_from": "the valence band's top"}, "ground_state": {"method": "r²SCAN", "program": "our DFT code", "energy_above_hull_meV_per_atom": 0, "magnetic_order": "none"}, "run_times": {"this_property": ["Our DFT code, r²SCAN DFPT permittivity and Born charges with their ground state (2 atoms, 9×9×9 k-mesh, 9×9×9 k-mesh for the density and further k-points of its own for the field's response): 3 s on 4 vCPUs (AMD EPYC).", "pydefect, image-charge correction: 2 s on 4 vCPUs (AMD EPYC).", "Its runs, timed or not, include those on its reference."]}}